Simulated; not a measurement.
{"formula": "Ni2GaSe2S", "space_group": "Cc", "property": "Bader charges", "method": {"name": "r²SCAN, with Bader's analysis of the density", "program": "our DFT code", "known_error": "In our tests on over 100 crystals, our DFT code's and VASP's mean charges of an element differed by 0.01 e in the median, and by about 0.3 e at most, in perchlorates, where our DFT code's match a calculation with all the electrons."}, "notes": ["Sites are numbered by element in the order of the structure's list, and are given only where an element's atoms differ by 0.05 e or more.", "A Bader charge is not an oxidation state: in a salt it's usually smaller, and in an alloy it also counts how the atoms share the space.", "Our own script averages the atoms' charges, and gives any maximum of the density on a bond between two like atoms of a non-metal or metalloid to those atoms.", "Electrons between the atoms, as in an electride, count as an atom's unless the density has a maximum there.", "The remaining notes are on the crystal's structure and ground state.", "r²SCAN can give a metal moments that are too large, or that the real one lacks, and can choose the wrong order."], "caution": "The crystal's structure or ground state is in some doubt; see the notes after the results.", "values": {"mean_charges_e": {"Ni": 0.58, "Ga": 1.1, "Se": -0.7, "S": -0.86}, "charges_of_unlike_sites_e": {"Se1": -0.74, "Se2": -0.66}, "mean_basin_volumes_Å3": {"Ni": 13.9, "Ga": 13.9, "Se": 26.9, "S": 22.7}}, "structure": {"cell": {"a": 6.968, "b": 11.283, "c": 6.484, "beta": 112.04}, "sites": [["Ni", "4a", 0, 0.0624, 0], ["Ni", "4a", 0.0167, 0.2248, 0.5195], ["Ga", "4a", 0.0077, 0.4118, 0.0106], ["Se", "4a", 0.3703, 0.0926, 0.1054], ["Se", "4a", 0.375, 0.2628, 0.623], ["S", "4a", 0.3606, 0.4187, 0.1262]], "relaxed_in": "r²SCAN", "starting_structure": "a calculated one from the Open Quantum Materials Database"}, "ground_state": {"method": "r²SCAN", "program": "our DFT code", "energy_above_hull_meV_per_atom": 71, "magnetic_order": "antiferromagnetic"}, "notes_on_the_results": {"notes": ["The remaining notes are on the crystal's structure and ground state.", "The ground state's bands, in r²SCAN, touch or overlap only slightly, and that functional can close a real gap."]}, "run_times": {"this_property": ["Our DFT code, r²SCAN single point with Bader charges (12 atoms, 448 k-points, spin-polarised): 4.3 min on 16 vCPUs (AMD EPYC)."]}}